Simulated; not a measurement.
{"formula": "ZrTaS4", "space_group": "P2/m", "property": "relaxed structure and formation energy", "method": {"name": "r²SCAN+rVV10", "program": "dft", "known_error": "On layered crystals in our tests, it missed measured formation enthalpies by 0.08 eV per atom and volumes by 1.9% on average. Its competing phases and elements may have used any of our builds. Put on one zero, their energies agreed within 0.13 meV per atom in nine of ten, but about one magnetic run in fifty ended in another state."}, "notes": ["A learned potential took the relaxation's first steps, and DFT finished it. No distortion of lower symmetry was looked for, except any that an order of spins or orbitals brings, so the crystal may be unstable against one.", "The values with spin–orbit coupling rest on a further run, with no atom moved. All the others leave it out.", "The hull is built from a list of measured and predicted phases of these elements, in the same method. Most of those were relaxed by a learned potential and then loosely by DFT, which in a few left the potential's cell as it was.", "In our tests the cohesive energies of 22 transition metals missed by 0.4 eV per atom on average, and a compound carries its elements' errors in proportion.", "The states at the Fermi level are averaged over about 0.1 eV.", "A label such as S1 counts that element's sites, in the structure's order.", "The formation energy is relative to ω-Zr (lower in r²SCAN+rVV10 than its usual form), bcc Ta and orthorhombic S₈.", "Our list of phases has no other structure of this formula, so none was compared."], "values": {"formation_energy_eV_per_atom": -1.46, "energy_above_hull_meV_per_atom": 42, "cohesive_energy_eV_per_atom": 5.9, "band_gap_eV": 0.0, "states_at_fermi_level_per_eV_per_atom": 0.36, "unenhanced_sommerfeld_coefficient_mJ_per_K2_per_mol_of_atoms": 0.84, "density_g_per_cm3": 5.29, "volume_Å3_per_atom": 20.95, "magnetic_order": "none", "formation_energy_with_spin_orbit_eV_per_atom": -1.458, "band_gap_with_spin_orbit_eV": 0.0, "states_at_fermi_level_with_spin_orbit_per_eV_per_atom": 0.36, "dimensions_of_bonding": 2, "is_polar": false, "nearest_neighbours_Å": {"Ta–S": 2.47, "Zr–S": 2.55}, "neighbours": {"Zr": "6 S (4 at 2.55 and 2 at 2.56 Å) [ZrS₆ octahedron, angles 86 to 94°]", "Ta": "6 S (2 at 2.47 and 4 at 2.48 Å) [TaS₆ octahedron, angles 87 to 93°]", "S1": "2 Ta at 2.48 Å and 1 Zr at 2.56 Å", "S2": "1 Ta at 2.47 Å and 2 Zr at 2.55 Å"}, "shortest_distances_of_other_pairs_Å": {"Zr–Zr": 3.49, "Ta–Ta": 3.49, "Zr–Ta": 3.52}, "lowest_mixture_of_other_formulas": [{"formula": "TaS2", "space_group": "P6_3/mmc", "share_of_atoms": 0.5, "formation_energy_eV_per_atom": -1.209, "structure_is_from": "the Materials Project"}, {"formula": "ZrS2", "space_group": "P-3m1", "share_of_atoms": 0.5, "formation_energy_eV_per_atom": -1.796, "structure_is_from": "the Materials Project"}], "energy_above_that_mixture_meV_per_atom": 42}, "structure": {"cell": {"a": 6.101, "b": 3.494, "c": 5.898, "beta": 90.39}, "sites": [["Zr", "1a", 0, 0, 0], ["Ta", "1e", 0.5, 0.5, 0], ["S", "2m", 0.3439, 0, 0.2508], ["S", "2n", 0.1779, 0.5, 0.7451]], "relaxed_in": "r²SCAN+rVV10", "before_relaxation": {"source": "a calculated one, made by putting other elements into a structure from the Materials Project or the Crystallography Open Database and relaxing it with the learned potential PET-OMat", "space_group": "P2/m", "cell": {"a": 6.114, "b": 3.508, "c": 6.402, "beta": 90.23}, "sites": [["Zr", "1a", 0, 0, 0], ["Ta", "1e", 0.5, 0.5, 0], ["S", "2m", 0.3435, 0, 0.2329], ["S", "2n", 0.178, 0.5, 0.7643]]}}, "notes_on_the_results": {"notes": ["Through its 6 S, Zr shares edges with 2 Zr and 4 Ta. Through its 6 S, Ta shares edges with 4 Zr and 2 Ta.", "The strongest bonds, judged by their lengths, form layers, and the shortest contact between those is S–S at 3.49 Å.", "No lower state came from starting with parallel or opposed spins. The first, coarse run had moments, which died in the relaxation."]}, "run_times": {"relaxation_and_ground_state": ["The learned potential PET-MAD, first guess at the structure, which DFT may not use (6 atoms): 16 s on 4 vCPUs (AMD EPYC).", "r²SCAN+rVV10 single point, 7 runs (6 atoms): from 6 s (240 k-points, light settings) to 12 s (240 k-points, spin-polarised, light settings) on 4 vCPUs, summing to 64 s.", "r²SCAN+rVV10 single point, 4 runs (12 atoms, spin-polarised, light settings): from 7 s to 11 s (both of those: 120 k-points) on 16 vCPUs (AMD EPYC), summing to 36 s.", "r²SCAN+rVV10 relaxation, 3 runs (6 atoms): from 8 s to 15 s (both of those: 252 k-points, spin-polarised, 7 steps) on 16 vCPUs (AMD EPYC), summing to 35 s.", "r²SCAN+rVV10 single point with band energies (6 atoms, 350 k-points, bands at 486 k-points): 8 s on 16 vCPUs (AMD EPYC).", "r²SCAN+rVV10 single point with density of states (6 atoms, 180 k-points, 1,440-point k-mesh for the density of states): 7 s on 16 vCPUs (AMD EPYC).", "r²SCAN+rVV10+SOC single point with density of states (6 atoms, 180 k-points, 1,440-point k-mesh for the density of states): 18 s on 16 vCPUs (AMD EPYC).", "Together these used 33 vCPU-minutes."]}}